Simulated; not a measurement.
{"fragment": "NH2NH", "formula": "H3N2", "face": "Cu(111)", "about": "Part of a network of reactions for the thermal atomic layer deposition of Cu on itself. The slab was cut from the crystal at rev-vdW-DF2's lattice (a = 3.608 Å), and is 6.2 Å thick, with its lowest 50% of atoms held. In rev-vdW-DF2's tests of this slab with Cl, CO and an adatom, a finer k-mesh than the energies' moved an energy of adsorption by up to 0.02 eV (1.4%), a wider cell (where the site was the same) by 0.03 eV (2.2%), and more held layers by 0.04 eV (3.0%), where the percentages are of those energies' mean size.", "method": "Plane-wave PAW DFT. rev-vdW-DF2 made the structures and vibrations, from starts that learned potentials proposed, and r²SCAN+rVV10, optB88-vdW and RPBE are single points on those structures. optB88-vdW is close kin to rev-vdW-DF2, so their agreement shows little, and RPBE has no dispersion, so it binds large fragments too weakly. A star marks what is adsorbed. Each fragment is alone in its cell on a clean face, where a film that grows is crowded and rough. Energies are electronic, with no zero-point energy unless they say so. The slab is Cu64, with its lowest 32 atoms held, in a cell of 0.90 nm² by 22.5 Å, with a dipole correction. Its k-mesh is 2×2 shifted for structures and 4×4 shifted for energies, which are extrapolated from a Gaussian smearing of 0.2 eV. Each energy had a search for lower electronic states. rev-vdW-DF2's also tested for a magnet, and the other methods have spin only where it found one. Free molecules and solids were relaxed in rev-vdW-DF2 too, in cells and meshes of their own, and each method has one cutoff for them and the slab. Atoms count as bonded within 1.22 times the sum of their covalent radii plus 0.1 Å, and hollows of different stacking aren't told apart. Wavenumbers are with the slab held still, so by the reduced mass the stretch of a bond to one of its atoms is too low, by up to about half where that atom is much the lighter.", "search": "The learned potential PET-MAD relaxed 40 starts, which were made by docking it at random sites. It then tried 16 changes to the lowest. Another learned potential relaxed 96 more starts. DFT relaxed 2 of the proposed structures.", "known_errors": ["Against 9 binding energies of H, O and small molecules on Ru, Rh and Ir, derived from measurements, the mean absolute error was 0.33 eV (29% of the mean size) in rev-vdW-DF2, 0.49 (43%) in r²SCAN+rVV10, 0.33 (29%) in optB88-vdW and 0.29 (25%) in RPBE. In rev-vdW-DF2, all of them were too strong. RPBE's error is mostly that of NH₃ and two alkanes, which it binds too weakly or not at all. In rev-vdW-DF2, 7 differences between them of over 0.2 eV (0.61 on average) were 25% off, and 100% had the right sign. So rev-vdW-DF2 missed our pass mark (0.2 eV and 25%, with differences under 50% off and 85% right in sign). Trends between faces are barely tested. No measured case had a halogen, a precursor or a large ligand, or was on Mo or a compound.", "A random 75 early fragments were searched again, about three times as hard and from another seed. In rev-vdW-DF2 that found a state over 0.1 eV lower (3% of a mean formation energy) in 6 of them, by at most 0.8 eV. The larger ones among them had had about 50 to 65 starts on PET-MAD, where later ones have 112."], "formation_energy_eV": {"reaction": "2 NH3(g) → NH2NH* + 1.5 H2(g)", "rev-vdW-DF2": 1.36, "r²SCAN+rVV10": 1.23, "optB88-vdW": 1.34, "RPBE": 2.31, "range": "1.08 eV, 69% of their mean size (0.13 eV without RPBE)", "signs": "agree"}, "in_rev-vdW-DF2": {"bonded": "N to 2 Cu; N to 1 Cu", "bonds_to_the_slab_Å": {"N1–Cu(s)": [2.0, 2.0], "N3–Cu(s)": [2.07]}, "own_bonds_Å": {"N1–H2": 1.03, "N1–N3": 1.45, "N3–H4": 1.03, "N3–H5": 1.03}, "bader_charge_e": -0.38, "bader_charges_e": {"N1": -0.75, "H2": 0.34, "N3": -0.69, "H4": 0.36, "H5": 0.36}, "work_function_eV": {"clean": 5.02, "with_it": 4.0}, "d_band_centre_of_the_bonded_atoms_when_clean_eV": -2.44, "largest_move_of_a_slab_atom_Å": 0.14, "wavenumbers_cm-1": "163 188 312 323 413 540 664 896 1050 1196 1318 1572 3279 3323 3363", "poses_and_their_eV_above_it_on_the_structures_mesh": [["N to 2 Cu; N to 1 Cu", 0.0], ["N to 2 Cu", 0.44]], "structure_Å": "N1 0.00 0.00 1.57; H2 0.01 0.62 2.39; N3 0.00 -1.40 1.98; H4 0.84 -1.62 2.53; H5 -0.83 -1.63 2.53; Cu(s) -1.31 0.26 0.09; Cu(s) 1.30 0.27 0.08; Cu(s) 0.00 -2.14 0.06"}, "run_times": ["a search for a fragment's poses with the learned potential PET-MAD (69 atoms): 139 s on 16 vCPUs (AMD EPYC).", "relaxations with a learned potential, and not DFT (69 atoms): 8 s on one shared H100.", "rev-vdW-DF2 relaxation of a slab, 3 runs (64 to 69 atoms): 33 to 89 s each on 16 vCPUs (AMD EPYC, Intel Xeon).", "rev-vdW-DF2 single point on a slab, with a search for lower electronic states, 3 runs (64 to 69 atoms): 61 to 1,167 s each on 16 vCPUs (AMD EPYC, Intel Xeon).", "r²SCAN+rVV10 single point on a slab, with a search for lower electronic states, 2 runs (64 to 69 atoms): 156 to 184 s each on 16 vCPUs (AMD EPYC).", "optB88-vdW single point on a slab, with a search for lower electronic states, 2 runs (64 to 69 atoms): 51 to 231 s each on 16 vCPUs (AMD EPYC, Intel Xeon).", "RPBE single point on a slab, with a search for lower electronic states, 2 runs (64 to 69 atoms): 42 to 76 s each on 16 vCPUs (AMD EPYC, Intel Xeon).", "rev-vdW-DF2 force constants of an adsorbate by finite differences in the DFT code (69 atoms): 796 s on 16 vCPUs (Intel Xeon)."]}